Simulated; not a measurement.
{"formula": "CaZn2WN4", "space_group": "Pmn2_1", "property": "effective masses", "method": {"name": "r²SCAN without spin–orbit coupling or phonons, as the bare bands' conductivity masses, averaged over each edge's carriers at 300 K", "program": "The DFT code and BoltzTraP2 26.3.1", "known_error": "In our tests against HSE06 with spin–orbit coupling, r²SCAN's mean masses were 8% off for the electrons of 12 semiconductors and 13% off for the holes of nine, which were mostly too light."}, "notes": ["A carrier's mass is the harmonic mean over directions.", "The distance to the next band is the least at one k-point, among the states within 0.1 eV of the edge.", "Coordinates of k are in the reciprocal axes of the conventional cell.", "The remaining notes are on the crystal's structure and ground state.", "The gap in r²SCAN is typically 20 to 30% too narrow, by our tests."], "structure": {"cell": {"a": 7.142, "b": 5.632, "c": 5.36}, "sites": [["Ca", "2a", 0, 0.1861, 0], ["Zn", "4b", 0.2472, 0.3262, 0.4836], ["W", "2a", 0, 0.8096, 0.4788], ["N", "2a", 0, 0.1388, 0.5475], ["N", "2a", 0, 0.7783, 0.1318], ["N", "4b", 0.2107, 0.6621, 0.6099]], "relaxed_in": "r²SCAN", "starting_structure": "a calculated one from the Alexandria database"}, "values": {"electron_mass_mₑ": 0.86, "electron_masses_by_direction_mₑ": {"along a": 0.63, "along b": 1.0, "along c": 1.1}, "electron_density_of_states_mass_mₑ": 0.9, "effective_density_of_conduction_states_at_300_K_per_cm3": 2.1e+19, "conduction_bottom_at": "Γ", "distance_to_the_next_conduction_band_eV": 0.78, "hole_mass_mₑ": 1.5, "hole_masses_by_direction_mₑ": {"along b": 0.84, "along a": 2.1, "along c": 3.2}, "hole_density_of_states_mass_mₑ": 1.7, "effective_density_of_valence_states_at_300_K_per_cm3": 5.6e+19, "valence_top_at": "zone-boundary point k = (0, 0.5, 0)", "distance_to_the_next_valence_band_eV": 0.14}, "ground_state": {"method": "r²SCAN", "program": "dft", "energy_above_hull_meV_per_atom": 4, "magnetic_order": "none"}, "run_times": {"this_property": ["r²SCAN single point with band energies, 2 runs (16 atoms, 48 k-points): 13 s (bands at 15 k-points) and 39 s (bands at 54 k-points) on 4 vCPUs (AMD EPYC).", "r²SCAN single point with band energies, 4 runs (16 atoms, 48 k-points): from 17 s (bands at 256 k-points) to 21 s (bands at 320 k-points) on 16 vCPUs (AMD EPYC), summing to 76 s.", "BoltzTraP2, band interpolation and Boltzmann transport (16 atoms, 6 bands, 566 irreducible k-points): 18 s on 4 vCPUs (Intel Xeon).", "Together these used 25 vCPU-minutes."]}}